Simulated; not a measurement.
{"conductor": "NiAl (CsCl type)", "boundary": "Σ3 (112)[1-10] symmetric tilt boundary", "disorientation_deg": 60.0, "guest": "Cl in place of Ni", "series": ["The resistance that guests add to the Σ3 (112)[1-10] symmetric tilt boundary of NiAl (CsCl type)", "The resistance that Cl adds to conductors' grain boundaries"], "method": "Landauer transmission at zero bias between two semi-infinite perfect crystals, from plane-wave PAW DFT in our DFT code, in r²SCAN, PBEsol and LAK (the meta-GGA of Lebeda, Aschebrock and Kümmel), all on one structure. The junction's potential comes from a slab of 86 atoms, with about 15 Å or more of each crystal, k-points that span 38 Å or more, a Gaussian smearing of 0.1 eV and no search for lower electronic states. The program then solved that slab again with Fermi–Dirac occupations at 300 K, on k-points that it chose for an error of 1% in the resistance (504 inequivalent ones in r²SCAN, where the table of runs counts the first run's). Each crystal's potential comes from a bulk run of its own. The plane waves fade out smoothly around 480 eV in r²SCAN, 390 eV in PBEsol and 570 eV in LAK. The conductance per area, G, is averaged over the electrons' energies at 300 K, with the atoms at rest, and is summed over 929 inequivalent k-points in r²SCAN, which the program refined. With G₁ and G₂ the perfect crystals' ballistic conductances, the specific resistance is 1/G − (1/G₁ + 1/G₂)/2, a formula that takes the arriving electrons' directions to be randomised. 1 fΩ m² is 10⁻¹⁵ Ω m². Those sizes and methods are of the cell with 4.98 guests per nm². The clean boundary has the same cutoffs, in its own repeat.", "structure_found_by": "The clean boundary is flat, ordered and at 0 K. 1,011 trials on interatomic potentials, ranked by the learned potential PET-MAD, proposed its forms, at the crystal's own composition. r²SCAN relaxed the best in a periodic bicrystal, whose boundaries are about 13 Å apart, and this is the lowest that ended soundly, or the simplest that ties with it. It was then set between two perfect crystals at r²SCAN's lattice, which were held at the offset of that bicrystal's grains, and r²SCAN relaxed the 20 Å between them again, in a slab with about 7 Å or more of each. At 1.24 guests per nm², a learned potential proposed the guest's sites, r²SCAN relaxed 6 of them, and the lowest sound one was taken. Each denser cell starts from that site in a smaller repeat, with no new search, so it needn't be the lowest form at its coverage, and whether it would form wasn't calculated. Every cell was relaxed as a bicrystal with guests at one of its two boundaries, whose grains could part and slide, and then between perfect crystals as the clean one was. The guests are an ordered array, and not a random one. The dilute guest had no moment over 0.1 μB, so no cell has spin.", "tests": "On 15 ordered grain boundaries in 11 conductors, 25 Å of each crystal in the slab changed the resistance by at most 0.5%. Relaxing a region about 10 Å thicker around each of those boundaries changed its resistance by at most 2%. As a second code, SIESTA with TBtrans repeated 200 of our smaller ordered boundaries in PBEsol, on the same structures and by the same formula. Of those, 95 had a guest, and 183 were drawn at random. It gave no result on 2 more. Our DFT code's whole resistance differed from SIESTA's by a median 1.3%, and by at most 20%. In seven null tests, in which the guest was the host's own atom in a shaken supercell, the resistance came within 1.5% of the clean boundary's, and our margin for a real change is twice that. Without the refined run, what the guests add in the main method moved by a median 0.2% of the clean boundary's resistance, and by at most 3%, in 51 cells of 19 cases. A null test at copper's coherent twin was then 3.6% off, so without that run the margin is 7% at a boundary that reflects under a tenth.", "lab_check": "We found no usable measurement of what a known amount of an impurity adds to a boundary's resistance. On elemental metals' clean boundaries this method missed its lab check, as in earlier studies, since real polycrystals resisted up to several times as much.", "the_dilute_site": {"about": "In r²SCAN, PBEsol and RPBE, on r²SCAN's structures, scaled to each method's lattice, at a fixed length and at 0 K. A negative energy favours the boundary over the guest's lowest such site in the bulk. In 20 tests, twice the area moved such an energy by about 0.04 eV on average (3 to 6% of the mean size), and by 0.2 eV at most. The lab check above isn't of these energies.", "sort": "in place of Ni", "distance_from_the_boundary's_plane_A": 0.75}, "by_coverage": [{"guests_per_nm2": 1.24, "guests'_spacing_along_their_rows_and_between_those_A": [9.5, 8.5], "doubts": ["Some of these results are doubtful; see the notes after them."], "results": {"r²SCAN": {"specific_resistance_fOhm_m2": 0.491, "conductance_per_fOhm_m2": 0.6913, "perfect_crystal's_ballistic_conductance_per_fOhm_m2": 1.05, "percent_of_channels_reflected": 33.9, "program's_estimate_of_the_k_sum's_error_in_the_conductance_percent": 0.8}, "PBEsol": {"specific_resistance_fOhm_m2": 0.475, "conductance_per_fOhm_m2": 0.7008, "perfect_crystal's_ballistic_conductance_per_fOhm_m2": 1.05, "percent_of_channels_reflected": 33.3, "program's_estimate_of_the_k_sum's_error_in_the_conductance_percent": 0.7}, "LAK": {"specific_resistance_fOhm_m2": 0.512, "conductance_per_fOhm_m2": 0.6809, "perfect_crystal's_ballistic_conductance_per_fOhm_m2": 1.05, "percent_of_channels_reflected": 34.9, "program's_estimate_of_the_k_sum's_error_in_the_conductance_percent": 0.7}}, "clean_boundary's_specific_resistance_fOhm_m2": {"r²SCAN": 0.29, "PBEsol": 0.28, "LAK": 0.305}, "added_resistance_fOhm_m2": {"r²SCAN": 0.201, "PBEsol": 0.195, "LAK": 0.207}, "added_as_percent_of_the_clean": {"r²SCAN": 69, "PBEsol": 69, "LAK": 68}, "agreement": "All 3 methods with a value have it raise the resistance, by 68% to 69%.", "in_r²SCAN": {"guest's_neighbours_within_1.25_times_its_shortest_bonds_A": {"Ni": [2.2], "Al": [2.45, 2.45, 2.47, 2.77, 2.85, 2.85]}, "widening_over_the_clean_boundary_A": 0.08, "grains'_slide_from_the_start_A": 0.02, "largest_change_in_a_distance_under_3.5_A_from_the_start_A": 0.03, "guest's_Bader_charge_e": "left out, as the program doubted its basins"}, "notes_on_the_results": {"doubts": ["In LAK this cell or the clean one lacks the second, refined self-consistent run, so their difference is less sure."]}}, {"guests_per_nm2": 2.49, "guests'_spacing_along_their_rows_and_between_those_A": [6.4, 6.3], "doubts": ["Some of these results are doubtful; see the notes after them."], "results": {"r²SCAN": {"specific_resistance_fOhm_m2": 0.795, "conductance_per_fOhm_m2": 0.5714, "perfect_crystal's_ballistic_conductance_per_fOhm_m2": 1.05, "percent_of_channels_reflected": 45.4, "program's_estimate_of_the_k_sum's_error_in_the_conductance_percent": 0.8}, "PBEsol": {"specific_resistance_fOhm_m2": 0.765, "conductance_per_fOhm_m2": 0.5823, "perfect_crystal's_ballistic_conductance_per_fOhm_m2": 1.05, "percent_of_channels_reflected": 44.6, "program's_estimate_of_the_k_sum's_error_in_the_conductance_percent": 0.7}, "LAK": {"specific_resistance_fOhm_m2": 0.826, "conductance_per_fOhm_m2": 0.5609, "perfect_crystal's_ballistic_conductance_per_fOhm_m2": 1.04, "percent_of_channels_reflected": 46.3, "program's_estimate_of_the_k_sum's_error_in_the_conductance_percent": 0.8}}, "clean_boundary's_specific_resistance_fOhm_m2": {"r²SCAN": 0.29, "PBEsol": 0.28, "LAK": 0.305}, "added_resistance_fOhm_m2": {"r²SCAN": 0.505, "PBEsol": 0.485, "LAK": 0.52}, "added_as_percent_of_the_clean": {"r²SCAN": 174, "PBEsol": 173, "LAK": 170}, "agreement": "All 3 methods with a value have it raise the resistance, by 170% to 174%.", "in_r²SCAN": {"guest's_neighbours_within_1.25_times_its_shortest_bonds_A": {"Ni": [2.15, 2.42], "Al": [2.29, 2.49]}, "widening_over_the_clean_boundary_A": 0.22, "grains'_slide_from_the_start_A": 0.28, "largest_change_in_a_distance_under_3.5_A_from_the_start_A": 0.64, "guest's_Bader_charge_e": -1.0}, "notes_on_the_results": {"doubts": ["From its start at the searched site the grains slid by 0.3 Å, and neighbours' distances changed by up to 0.6 Å. So the boundary has changed its form, and the added resistance includes that."]}}, {"guests_per_nm2": 4.98, "guests'_spacing_along_their_rows_and_between_those_A": [4.0, 5.0], "results": {"r²SCAN": {"specific_resistance_fOhm_m2": 1.3, "conductance_per_fOhm_m2": 0.4423, "perfect_crystal's_ballistic_conductance_per_fOhm_m2": 1.04, "percent_of_channels_reflected": 57.6, "program's_estimate_of_the_k_sum's_error_in_the_conductance_percent": 0.7}, "PBEsol": {"specific_resistance_fOhm_m2": 1.22, "conductance_per_fOhm_m2": 0.46, "perfect_crystal's_ballistic_conductance_per_fOhm_m2": 1.05, "percent_of_channels_reflected": 56.1, "program's_estimate_of_the_k_sum's_error_in_the_conductance_percent": 0.7}, "LAK": {"specific_resistance_fOhm_m2": 1.37, "conductance_per_fOhm_m2": 0.429, "perfect_crystal's_ballistic_conductance_per_fOhm_m2": 1.04, "percent_of_channels_reflected": 58.9, "program's_estimate_of_the_k_sum's_error_in_the_conductance_percent": 0.7}}, "clean_boundary's_specific_resistance_fOhm_m2": {"r²SCAN": 0.29, "PBEsol": 0.28, "LAK": 0.305}, "added_resistance_fOhm_m2": {"r²SCAN": 1.01, "PBEsol": 0.941, "LAK": 1.07}, "added_as_percent_of_the_clean": {"r²SCAN": 349, "PBEsol": 336, "LAK": 350}, "agreement": "All 3 methods with a value have it raise the resistance, by 336% to 350%.", "in_r²SCAN": {"guest's_neighbours_within_1.25_times_its_shortest_bonds_A": {"Ni": [2.33], "Al": [2.37, 2.37, 2.56, 2.57, 2.86, 2.86]}, "widening_over_the_clean_boundary_A": 0.41, "grains'_slide_from_the_start_A": 0.17, "largest_change_in_a_distance_under_3.5_A_from_the_start_A": 0.32, "guest's_Bader_charge_e": -1.17}}], "the_boundary": {"about": "In r²SCAN, for the clean boundary in the periodic bicrystal. A bond joins unlike atoms within 3.1 Å. An atom is disturbed if its neighbours lie, as a root mean square, over a tenth of the shortest bond from their places in either grain.", "lattice_constants_A": [2.864, 2.864, 2.864], "energy_J_m2": 0.427, "excess_volume_A3_per_A2": 0.12, "repeat's_area_A2": 20.1, "the_boundary's_plane_is": "a mirror", "disturbed_atoms_per_nm2": 29.9, "net_bonds_missing_per_nm2": 10.0, "shortest_distances_A": {"bicrystal": {"Al–Al": 2.61, "Al–Ni": 2.43, "Ni–Ni": 2.52}, "bulk": {"Al–Al": 2.86, "Al–Ni": 2.48, "Ni–Ni": 2.86}}}, "structure_at_4.98_guests_per_nm2": {"guest's_place_among_the_atoms_between_counted_from_0": 15, "repeat_in_the_plane_A": [[4.05, 0.0, 0.0], [0.0, 4.9602, 0.0]], "lower_crystal": {"fills_the_heights_below_A": 2.972, "vectors_A": [[4.05, 0.0, 0.0], [0.0, 4.9602, 0.0], [-2.025, 1.6534, 1.1691]], "atoms_A": [["Ni", 1.012, 3.25, 3.556], ["Al", 1.012, 4.076, 5.895]]}, "atoms_between_A": [["Al", 1.012, 0.763, 3.556], ["Ni", 1.012, 3.25, 3.548], ["Al", 3.037, 2.416, 4.725], ["Ni", 3.037, 4.891, 4.742], ["Al", 1.012, 4.067, 5.906], ["Ni", 1.012, 1.581, 5.874], ["Al", 3.037, 0.755, 7.068], ["Ni", 3.037, 3.225, 7.066], ["Al", 1.012, 2.415, 8.208], ["Ni", 1.012, 4.9, 8.289], ["Ni", 3.037, 1.633, 9.382], ["Al", 3.037, 4.066, 9.399], ["Al", 1.012, 0.726, 10.556], ["Ni", 1.012, 3.109, 10.575], ["Al", 3.036, 2.449, 11.772], ["Cl", 3.038, 4.927, 12.427], ["Ni", 1.011, 1.963, 13.207], ["Al", 1.012, 4.244, 13.46], ["Al", 3.036, 2.55, 14.597], ["Ni", 3.035, 0.088, 14.752], ["Ni", 1.01, 3.475, 15.723], ["Al", 1.01, 0.996, 15.729], ["Ni", 3.035, 1.77, 16.927], ["Al", 3.035, 4.244, 16.969], ["Al", 1.01, 2.606, 18.09], ["Ni", 1.01, 0.13, 18.106], ["Al", 3.035, 0.947, 19.273], ["Ni", 3.035, 3.422, 19.28], ["Al", 1.01, 4.255, 20.442], ["Ni", 1.01, 1.775, 20.436], ["Al", 3.035, 2.598, 21.61], ["Ni", 3.035, 0.119, 21.615], ["Al", 1.01, 0.942, 22.777], ["Ni", 1.01, 3.42, 22.776]], "upper_crystal": {"fills_the_heights_above_A": 23.363, "vectors_A": [[-4.05, 0.0, 0.0], [0.0, -4.9602, 0.0], [2.025, -1.6534, 1.1691]], "atoms_A": [["Ni", 1.01, 5.076, 18.102], ["Al", 1.01, 4.249, 20.441]]}}, "run_times": ["r²SCAN relaxation between two leads, in our DFT code, 4 runs (58 to 232 atoms): 10 to 25 s each on one H200.", "r²SCAN relaxation of a bicrystal and its third vector, in our DFT code, 4 runs (88 to 176 atoms): 11 to 19 s each on one H200.", "r²SCAN transmission in our DFT code, 4 runs (86 to 344 atoms): 115 to 6,691 s each on one H200.", "PBEsol transmission in our DFT code, 4 runs (86 to 344 atoms): 84 to 5,152 s each on one H200.", "transmission in our DFT code, with no result as it passed its time limit: 7,204 s on one H200.", "LAK transmission in our DFT code, in which at least one calculation stopped for want of memory: 563 s on 32 vCPUs (AMD EPYC).", "LAK transmission in our DFT code, 4 runs (86 to 344 atoms): 92 to 1,928 s each on one H200.", "r²SCAN relaxation of a bicrystal and its third vector, in our DFT code, 2 runs (44 atoms): 21 to 56 s each on 16 vCPUs (AMD EPYC)."]}